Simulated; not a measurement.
{"formula": "Cu2InCl6", "space_group": "C2/c", "property": "relaxed structure and formation energy", "method": {"name": "r²SCAN+U+rVV10 (U = 3 eV on Cu)", "program": "dft", "known_error": "On oxides, oxysalts and halides of mono- and divalent Cu in our tests, each left out of the fit of its elements' energies, it missed measured formation enthalpies by 0.02 eV per atom on average. Its competing phases and elements may have used any of our builds. Put on one zero, their energies agreed within 0.13 meV per atom in nine of ten, but about one magnetic run in fifty ended in another state."}, "notes": ["The hull is built from a list of measured and predicted phases of these elements, in the same method. Most of those were relaxed by a learned potential and then loosely by DFT, which in a few left the potential's cell as it was.", "The energies of the metals with a U, and of O₂, F₂ and Cl₂, each have a shift that is fitted to measured formation enthalpies.", "A label such as Cl1 counts that element's sites, in the structure's order.", "The formation energy is relative to Cu's fitted energy, fcc In and Cl₂'s fitted energy.", "Our list of phases has no other structure of this formula, so none was compared.", "r²SCAN+U+rVV10 can choose the wrong magnetic order, or give one to a crystal that really has none."], "caution": "Some of these results are doubtful; see the notes after them.", "structure": {"cell": {"a": 12.131, "b": 11.336, "c": 6.216, "beta": 101.69}, "sites": [["Cu", "8f", 0.1249, 0.0786, 0.2518], ["In", "4e", 0, 0.4049, 0.25], ["Cl", "8f", 0.1204, 0.4278, 0.6297], ["Cl", "8f", 0.1307, 0.2616, 0.1301], ["Cl", "8f", 0.1187, 0.0966, 0.606]], "relaxed_in": "r²SCAN+U+rVV10 (U = 3 eV on Cu)", "before_relaxation": {"source": "a calculated one from the Alexandria database", "space_group": "C2/c", "cell": {"a": 13.693, "b": 11.312, "c": 6.496, "beta": 97.25}, "sites": [["Cu", "8f", 0.1155, 0.0802, 0.2773], ["In", "4e", 0, 0.4102, 0.25], ["Cl", "8f", 0.1058, 0.428, 0.6016], ["Cl", "8f", 0.1166, 0.2567, 0.1293], ["Cl", "8f", 0.1243, 0.0886, 0.6191]]}}, "values": {"formation_energy_eV_per_atom": -0.961, "energy_above_hull_meV_per_atom": 62, "band_gap_eV": 0.0, "states_at_fermi_level_per_eV_per_atom": 0.1, "unenhanced_sommerfeld_coefficient_mJ_per_K2_per_mol_of_atoms": 0.23, "density_g_per_cm3": 3.61, "volume_Å3_per_atom": 23.25, "magnetic_order": "ferromagnetic", "kind_of_order_is_decided_in_this_method": false, "net_moment_μB_per_formula_unit": 1.0, "dimensions_of_bonding": 2, "is_polar": false, "nearest_neighbours_Å": {"Cu–Cl": 2.18, "In–Cl": 2.49}, "neighbours": {"Cu": "4 Cl (3 at 2.18 to 2.23 and 1 at 3.03 Å) and 1 Cu at 3.03 Å [CuCl₃ trigonal plane; 1 more Cl at 3.33 Å]", "In": "6 Cl (2 at 2.49, 2 at 2.52 and 2 at 2.59 Å) [InCl₆ octahedron, angles 85 to 98°]", "Cl1": "2 In at 2.52 and 2.59 Å (95° apart) and 1 Cu at 3.03 Å", "Cl2": "1 Cu at 2.21 Å and 1 In at 2.49 Å (Cu–Cl–In 116°)", "Cl3": "2 Cu at 2.18 and 2.23 Å (109° apart)"}, "shortest_distances_of_other_pairs_Å": {"In–In": 3.78, "Cu–In": 4.0}, "lowest_mixture_of_other_formulas": [{"formula": "InCl3", "space_group": "C2/m", "share_of_atoms": 0.444, "formation_energy_eV_per_atom": -1.377, "structure_is_by_analogy": true}, {"formula": "CuCl2", "space_group": "C2/m", "share_of_atoms": 0.333, "formation_energy_eV_per_atom": -0.754, "structure_is_from": "the Materials Project"}, {"formula": "CuCl", "space_group": "F-43m", "share_of_atoms": 0.222, "formation_energy_eV_per_atom": -0.718, "structure_is_from": "the Materials Project"}], "energy_above_that_mixture_meV_per_atom": 62}, "notes_on_the_results": {"notes": ["DFT reaches this structure both by itself and after a learned potential has taken the relaxation's first steps. No distortion of lower symmetry was looked for, except any that an order of spins or orbitals brings, so the crystal may be unstable against one.", "The states at the Fermi level are averaged over about 0.1 eV. Its bands overlap so little that this average may be what gives it most of them, so they and the Sommerfeld coefficient are only rough.", "Through its 4 Cl, Cu shares corners with 2 Cu (Cu–Cl–Cu 109°) and 3 In. Through its 6 Cl, In shares edges with 2 In, and corners with 6 Cu.", "The strongest bonds, judged by their lengths, form layers, and the shortest contact between those is Cu–Cl at 3.03 Å.", "The magnetic order is undecided, since the lowest states are too close to rank with confidence.", "Occupations of the d shells' natural orbitals, out of 1 for each spin, with U = 3 eV on Cu: Cu, majority 1.00 × 2, 0.99 × 3 and minority 1.00 × 2, 0.99, 0.98, 0.69.", "The electrons with a U may settle in several states, and this is the lowest that a search found in this cell.", "Any gap is under 0.05 eV, as the valence and conduction bands touch or nearly do.", "The crystal comes out as a metal with its U, which suits insulators: a U favours moments, and an order of charges or orbitals that would open a gap can be missed."]}, "run_times": {"relaxation_and_ground_state": ["The learned potential PET-MAD, first guess at the structure, which DFT may not use (18 atoms): 13 s on 4 vCPUs (Intel Xeon).", "r²SCAN+U+rVV10 single point, 22 runs: from 5 s (18 atoms, 24 k-points, spin-polarised) to 63 s (36 atoms, 30 k-points, spin-polarised, light settings) on 16 vCPUs, summing to 7.5 min.", "r²SCAN+U+rVV10 single point, 2 runs (18 atoms, 12 k-points, spin-polarised, light settings): 23 to 30 s each on 4 vCPUs (Intel Xeon).", "r²SCAN+U+rVV10 search for the lowest filling of the orbitals, 3 runs (18 atoms, 9 k-points, spin-polarised, light settings): 49 to 68 s each on 4 vCPUs (Intel Xeon), summing to 3.0 min.", "r²SCAN+U+rVV10 relaxation, 6 runs (spin-polarised): from 18 s (18 atoms, 24 k-points, 2 steps) to 49 s (36 atoms, 48 k-points, 2 steps) on 16 vCPUs (Intel Xeon), summing to 3.1 min.", "r²SCAN+U+rVV10 single point, 2 runs (18 atoms, spin-polarised, light settings): 69 s (64 k-points) and 99 s (48 k-points) on 16 vCPUs (Intel Xeon).", "r²SCAN+U+rVV10 single point with band energies, 4 runs (18 atoms, 96 k-points, spin-polarised): from 19 s (bands at 77 k-points) to 83 s (bands at 181 k-points) on 16 vCPUs, summing to 2.9 min.", "Together these used 4.6 vCPU-hours."]}}